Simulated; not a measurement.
{"kind": "the pinning of a ferroelectric domain wall by a point defect", "material": "LiTaO₃", "phase": "the lithium niobate structure (R3c, on hexagonal axes), whose non-polar parent is R-3c", "condition": "on its own relaxed lattice", "wall": "180° wall on (11-20), the Y wall", "defect": "Nb in place of Ta, neutral", "site": "at (0.5, 0.5, 0.5) of the non-polar parent's rhombohedral cell", "method": "Plane-wave PAW DFT at 0 K, with no applied field and no zero-point energy, in our DFT code, whose builds are named with the runs below. The main method is r²SCAN+rVV10, on whose forces the structures were relaxed. The periodic cell has 220 sites and two walls, and is 28 Å long. Its vectors are held at the clean cell's, midway through a step. The defect repeats every 8.9 Å along the wall, one to 81 Å², and every energy is for that area. One wall was put at 4 places, 2.6 Å apart. At each, the defect began on its own site, wherever the switching had carried that, and its diffusion wasn't searched. Deep in a domain the defect lies 9.0 Å or more from either wall. Each time DFT relaxed it, the learned potential PET-MAD then relaxed 11 shaken copies, and DFT tried the lowest other forms that it found, and those from the wall's other places, if any. A wall's stated distance leaves out any slide or lean of under a fifth of a step. At its lowest place, the host's moves and any empty site count from a clean cell whose wall lies only about there, which can shift them by 0.1 Å or more. A climbing elastic band joins each place to the next. It began on the clean wall's path, and on another too where PET-MAD found a lower one from other orders of the moving rows. The values in r²SCAN, PBEsol, LDA and HSE06 are single points on the main method's structures, stretched to each one's own lattice, which tend to agree better than separate relaxations would. Our DFT code's energies are on a shifted 2×2×1 k-mesh, at a cutoff of 540 eV (510 in HSE06). Its search for lower electronic states was on for each of those points, which were closed shells, without spin.", "numerical_checks": "For 55 cases in AlN, GaN and ZnO, a cell of 1.5 or 2 times the area, with longer columns, changed 54 bindings by 0.012 eV on average (7% of their mean size, and 0.15 eV at most, though some under 0.04 eV rose by half or more), and one by 0.22 eV, or 46% (GaN's N vacancy with a charge of +3, which took another form in the wider cell). But the barrier through the defect, less the clean wall's, fell in 46 of the 47 that have one, on average by about 100% of its mean size, and in nine enough to change its sign. For three defects in PbTiO₃, at 2.25 times the area, those two changes were 27% and 87%. For six at HfO₂'s Pbca wall, at twice the area, they were 7% and 104%, and for a charged vacancy the second changed sign. At another of HfO₂'s (010) walls three bindings fell by 8 to 38%, most for a charged vacancy that had held the wall partway through a step. So barriers, and such bindings, hold only for the cell that is named. Other walls of fluorites, and the niobates, hadn't been compared so. In 16 cases VASP's bindings on the same structures differed by 4% on average. Three times as many shaken copies changed none of 15 defects in AlN, HfO₂ and PbTiO₃ by over 1 meV, but shakes can miss a lower form altogether. Only fluorites can have had such starts, and the method says if they did. ", "series": ["The 180° wall on (11-20), the Y wall, in LiTaO₃, on its own relaxed lattice, with a defect at (0.5, 0.5, 0.5) of the non-polar parent's rhombohedral cell, in a supercell of 220 sites, changing the defect"], "lab_check": "No measured barrier or binding energy was found, nor any directly measured wall energy, so those are unchecked. The main method met all three marks on walls' structure, which were set beforehand. Across LiNbO₃'s Y wall Nb's shift changes by 55.5 pm, against an imaged 55 (1% more), and goes from −90% to +90% in 4.8 Å, against 2.6 to 5.2 (arXiv:1807.06525). The Y wall is 11% lower than the X wall, and is the one that real domains favour (as quoted in arXiv:1611.02059).", "frame": "The wall lies in the xy plane, with the domain A above it and B below, and a step moves it upwards, so that B grows. From the non-polar parent, A's cations are shifted against its anions towards +x, and B's towards −x, and at a 90° wall both towards +z as well. A row is a line of atoms along x.", "meanings": "The binding energy is how far the lowest of the wall's places lies below the defect deep in the domain that it prefers. It's about zero or negative for a defect that repels the wall. The highest climb is the largest rise from any place to a later one as the wall passes, where steps beyond those calculated are taken to have the clean barrier.", "binding_energy_eV": {"r²SCAN+rVV10": -0.006, "r²SCAN": -0.007, "PBEsol": -0.006, "LDA": -0.004, "HSE06": -0.008}, "energy_deep_in_B_less_that_deep_in_A_eV": {"r²SCAN+rVV10": 0.0, "r²SCAN": 0.001, "PBEsol": 0.001, "LDA": -0.001, "HSE06": 0.002}, "clean_wall's_barrier_eV": {"r²SCAN+rVV10": 0.13, "r²SCAN": 0.116, "PBEsol": 0.105, "LDA": 0.126, "HSE06": 0.099}, "barrier_of_the_step_through_the_defect_upwards_and_downwards_eV": {"r²SCAN+rVV10": [0.151, 0.151], "r²SCAN": [0.139, 0.139], "PBEsol": [0.124, 0.124], "LDA": [0.137, 0.137], "HSE06": [0.125, 0.124]}, "highest_climb_to_pass_the_defect_upwards_and_downwards_eV": {"r²SCAN+rVV10": [0.183, 0.183], "r²SCAN": [0.172, 0.171], "PBEsol": [0.15, 0.149], "LDA": [0.157, 0.158], "HSE06": [0.162, 0.16]}, "agreement": "Every method puts the defect's binding energy to the wall within 0.02 of zero. The methods agree on the sign of the barrier of the step through the defect, as the mean of its two directions, less the clean wall's, and span 58% of the largest value. The methods agree on the sign of the highest climb to pass the defect, in the harder direction, less the clean wall's barrier, and span 48% of the largest value.", "as_the_wall_passes": {"states": ["defect deep in A", "wall 3.9 Å below the defect", "top of band 1", "wall 1.3 Å below the defect", "top of band 2", "wall 1.3 Å above the defect", "top of band 3", "wall 3.8 Å above the defect", "defect deep in B"], "energies_eV": {"r²SCAN+rVV10": [0.0, 0.006, 0.154, 0.033, 0.183, 0.033, 0.154, 0.006, 0.0], "r²SCAN": [0.0, 0.007, 0.143, 0.033, 0.172, 0.034, 0.143, 0.007, 0.001], "PBEsol": [0.0, 0.006, 0.125, 0.026, 0.15, 0.026, 0.125, 0.006, 0.001], "LDA": [0.0, 0.002, 0.138, 0.021, 0.157, 0.02, 0.137, 0.003, -0.001], "HSE06": [0.0, 0.008, 0.127, 0.037, 0.162, 0.038, 0.127, 0.008, 0.002]}}, "in_r²SCAN+rVV10": {"clean_wall_energy_mJ_per_m2": 84, "single_domain": {"lattice_Å": {"a": 5.117, "c": 13.766}, "change_of_polarisation_as_the_wall_passes_by_Berry_phases_µC_per_cm2": 121.4}, "deep_in_A": {"Nb in place of Ta": {"distances_to_the_nearest_counter_ions_Å": [1.9, 1.9, 1.9, 2.09, 2.09, 2.09], "Bader_charge": 2.9}, "furthest_move_of_a_host_atom": "Li, by 0.03 Å"}, "deep_in_B": {"Nb in place of Ta": {"distances_to_the_nearest_counter_ions_Å": [1.9, 1.9, 1.9, 2.09, 2.09, 2.09], "Bader_charge": 2.9}, "furthest_move_of_a_host_atom": "Li, by 0.03 Å"}, "at_the_lowest_of_the_wall's_places": {"Nb in place of Ta": {"distances_to_the_nearest_counter_ions_Å": [1.89, 1.9, 1.91, 2.06, 2.09, 2.09], "Bader_charge": 2.9}, "furthest_move_of_a_host_atom": "Li, by 0.03 Å"}}, "from_the_last_filled_level_to_the_first_empty_one_on_the_k-mesh_deep_in_A_deep_in_B_and_at_the_lowest_place_eV": {"r²SCAN+rVV10": [4.17, 4.17, 4.14], "HSE06": [5.2, 5.2, 5.16], "with_the_walls_and_no_defect": {"r²SCAN+rVV10": 4.18, "HSE06": 5.21}}, "structure_in_r²SCAN+rVV10": {"about": "The atoms within 3.9 Å of the defect at the lowest of the wall's places, in Å from it.", "atoms": ["Nb 0.000 0.000 0.000", "O 0.936 1.511 0.656", "O 0.957 -0.226 -1.630", "O 0.924 -1.339 0.999", "O -1.363 1.256 -0.909", "O -1.372 0.130 1.568", "O -1.358 -1.450 -0.660", "Li -2.976 -0.001 0.000", "Li -0.730 2.927 -0.007", "Li -0.709 -1.489 2.547", "Li -0.713 -1.518 -2.535", "Li 1.565 1.437 -2.541", "Li 1.587 -2.954 -0.005", "Li 1.594 1.465 2.563", "O 0.944 3.080 -1.572", "O 0.934 -0.213 3.470", "O 0.950 -2.933 -1.912", "O -1.248 0.142 -3.508", "Ta 2.271 2.962 -0.009", "Ta 2.275 -1.491 2.562", "Ta -2.315 1.459 2.550", "O 3.225 0.031 1.902", "Ta 2.247 -1.527 -2.577", "O 3.230 1.619 -1.009", "Ta -2.319 -2.949 -0.007", "Ta -2.345 1.437 -2.562", "O 3.228 -1.701 -0.910", "O -1.359 2.985 1.903", "O -1.360 -3.171 1.636", "Li 3.865 -0.023 -0.007"]}, "run_times": ["r²SCAN+rVV10 relaxation of the unit cell in our DFT code, with starts or steps proposed by the learned potential PET-MAD, and its Berry phases (10 atoms): 64 s on 8 vCPUs (AMD EPYC).", "r²SCAN+rVV10 relaxations and elastic bands of a clean wall in our DFT code, with starts or steps proposed by the learned potential PET-MAD (110 atoms): 1,452 s on 8 vCPUs (AMD EPYC).", "r²SCAN+rVV10 single points in our DFT code, with a search for lower electronic states, 3 runs (110 to 220 atoms): 702 to 2,165 s each on 16 vCPUs (AMD EPYC, Intel Xeon).", "r²SCAN+rVV10 relaxations and elastic bands of the clean wall in the defect's cell, in our DFT code, with starts or steps proposed by the learned potential PET-MAD (220 atoms): 5,614 s on 32 vCPUs (Intel Xeon).", "r²SCAN+rVV10 relaxations of the defect with the wall at one place, in our DFT code, with starts or steps proposed by the learned potential PET-MAD, 6 runs (220 atoms): 285 to 476 s each on 16 vCPUs (AMD EPYC, Intel Xeon).", "r²SCAN+rVV10 relaxations in our DFT code, where the defect's forms at the wall's places differed, from each other's: 5 s on 16 vCPUs (AMD EPYC).", "r²SCAN+rVV10 elastic bands of one step of the wall, in our DFT code, with starts or steps proposed by the learned potential PET-MAD, 3 runs (220 atoms): 1,188 to 2,339 s each on 16 vCPUs (AMD EPYC, Intel Xeon).", "r²SCAN relaxation of the unit cell in our DFT code, with starts or steps proposed by the learned potential PET-MAD, and its Berry phases (10 atoms): 80 s on 8 vCPUs (AMD EPYC).", "r²SCAN single points in our DFT code, with a search for lower electronic states, 2 runs (220 atoms): 2,292 to 2,746 s each on 16 vCPUs (AMD EPYC 9755, Intel Xeon).", "PBEsol relaxation of the unit cell in our DFT code, with starts or steps proposed by the learned potential PET-MAD, and its Berry phases (10 atoms): 60 s on 8 vCPUs (AMD EPYC).", "PBEsol single points in our DFT code, with a search for lower electronic states, 2 runs (220 atoms): 371 to 534 s each on 16 vCPUs (AMD EPYC, AMD EPYC 9755).", "LDA relaxation of the unit cell in our DFT code, with starts or steps proposed by the learned potential PET-MAD, and its Berry phases (10 atoms): 52 s on 8 vCPUs (AMD EPYC).", "LDA single points in our DFT code, with a search for lower electronic states, 2 runs (220 atoms): 271 to 719 s each on 16 vCPUs (AMD EPYC, Intel Xeon).", "HSE06 relaxation of the unit cell in our DFT code, with starts or steps proposed by the learned potential PET-MAD (10 atoms): 95 s on 8 vCPUs (AMD EPYC).", "HSE06 single points in our DFT code, with a search for lower electronic states (220 atoms): 123 s on one H100.", "HSE06 single points in our DFT code, with a search for lower electronic states (220 atoms): 6,569 s on 32 vCPUs (Intel Xeon)."]}